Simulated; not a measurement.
{"formula": "HgCdTe2", "space_group": "I-42d", "property": "second-order optical susceptibility", "method": {"name": "r²SCAN perturbation theory to third order, for the electrons at low frequency with the ions held, on the structure from r²SCAN+rVV10", "program": "The DFT code, with our own scripts for the figures over directions", "known_error": "The error of these figures isn't known, since our tests against measurement counted no such run."}, "notes": ["The response has local fields but no excitons, and keeps r²SCAN's own gap, which is about 0.4 eV on its k-mesh, though a mesh can miss the band edges.", "A direction in square brackets is a lattice vector's.", "If spin–orbit coupling, which this response leaves out, makes the real gap narrower than r²SCAN's is without it, the electrons' response is probably larger, and if it closes or inverts the gap these values don't hold.", "The remaining notes are on the crystal's structure and ground state.", "The ground state's two gaps alone don't show whether spin–orbit coupling has inverted the bands.", "With spin–orbit coupling a gap in r²SCAN+rVV10 is usually too narrow, unless the bands are inverted, so it needn't be nearer the real one than the gap without."], "caution": "Some of these results are doubtful; see the notes after them.", "values": {"powder_d_pm_per_V": null, "largest_d_with_pump_and_harmonic_polarised_alike_pm_per_V": null}, "structure": {"cell": {"a": 6.517, "c": 13.057}, "sites": [["Hg", "4a", 0, 0, 0], ["Cd", "4b", 0, 0, 0.5], ["Te", "8d", 0.251, 0.25, 0.125]], "relaxed_in": "r²SCAN+rVV10", "starting_structure": "a calculated one from the Open Quantum Materials Database"}, "ground_state": {"method": "r²SCAN+rVV10", "program": "dft", "energy_above_hull_meV_per_atom": 5, "magnetic_order": "none"}, "notes_on_the_results": {"notes": ["This run failed a check, so its figures are only in these notes, as calculated, and aren't given as values. In r²SCAN+rVV10 the least direct gap is only 0.34 eV, under our limit of 0.7 eV, below which a response of third order depends strongly on the gap, and may not be converged.", "d = χ⁽²⁾/2 in pm/V, with x, y and z along a, b and c: d₁₄ = +318, and symmetry gives the rest.", "Kurtz and Perry's root mean square over orientations, as for a powder, is 269 pm/V. With the pump and its harmonic polarised alike, d reaches 367 pm/V, along [221].", "The electrons' refractive index at low frequency is 3.247 for light polarised across c and 3.251 along it. Miller's ratio, the powder's d over the cube of the mean susceptibility of 9.55, is 0.308 pm/V. The run bounds its own numerical error at 0.05 pm/V in an entry of d.", "The remaining notes are on the crystal's structure and ground state.", "In r²SCAN+rVV10, a gap as narrow as this crystal's is often half the real one, or less."]}, "run_times": {"this_property": ["r²SCAN DFPT Raman tensors and χ⁽²⁾ with their ground state (8 atoms, 4×4×4 k-mesh, 7×7×7 k-mesh for the density and further k-points of its own for the field's response): 26 min on 16 vCPUs (AMD EPYC)."]}}